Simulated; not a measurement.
{"material": "amorphous SiO₂/largely crystalline HfO₂ with an oxide layer of Ba, at 10.9×10¹⁴ cations/cm²", "family": "thinner and thicker dipole layers between amorphous silica and largely crystalline hafnia", "design": {"dopant": "Ba", "codopant": null, "share": 50, "cations": 12}, "added_cations_1e14_per_cm2": {"Ba": 10.88}, "method": "Learned potentials made this structure. NEP89 quenched the two films, and PET-MAD relaxed them, and then, with every mass set to 25 u, melted the middle of the stack at 5000 K, held it at 3200 K for 4.5 ps, cooled it to 1400 K in 9 ps and then to 100 K, and relaxed it. r²SCAN at 500 eV (PAW, Γ point, dipole correction) then relaxed it for up to 12 steps, towards 0.12 eV/Å. Atoms tagged 0 stayed where the potentials put them, and those tagged 2 moved as one body. The undoped stacks' and crystalline oxides' values were calculated beforehand in the DFT code, with the same PAW files. A threshold shift is the vacuum step of a blank, which is the same stack with a layer of HfO₂, less this stack's. The blank's layer has as many cations as this one. What HSE06 adds to the blank is taken from a blank with eight. No cell was tested for whether bonds still join the silica to the hafnia.", "check_against_measurements": "At this dose the method failed its check. With La, Al and Y, mean shifts from the blank were 0.37 V off, where predicting no shift gives 0.29, though the three came out in the measured order. From the stack with no layer, which wasn't the check's zero, they were 0.20 V off. The measured values were interpolated or scaled from other doses, and the other elements and quantities are unchecked at this one. No measured shift was compared for Ba.", "limits": "There is no silicon channel, gate metal or fixed charge, and the layer was put at the interface by hand. The potentials have no explicit long-range electrostatics. PET-MAD's energies favour large dipoles more than r²SCAN's do, so it probably exaggerates differences between layers. The slab's free faces can set its gap. The melt's height is fixed by an assumed volume for each oxide, which the added thickness mostly repeats.", "note": "This is one small glass. Its step scatters from glass to glass by 0.6 to 1.2 V, depending on the layer, so only the mean of many is a prediction. A state's shares are as the DFT code divides it among the atoms, and another division would give other shares.", "zero_of_the_shifts": "The blank only adds HfO₂ to HfO₂, which should shift nothing, yet its vacuum step lies 0.41 ± 0.05 V from that of the stack with no layer, for an unknown cause. So the zero of these shifts is unsure by about that much, and those from the blank were mostly more negative than the measured ones.", "threshold_shift_of_all_cells_V": {"mean": -1.905, "standard_error": 0.092, "cells": 128, "mean_from_the_stack_with_no_layer": -1.495}, "r2SCAN": {"vacuum_step_hafnia_less_silica_eV": -0.507, "slab_gap_eV": 3.706, "highest_filled_state_shares": {"Si": 0.0, "O": 0.92, "Hf": 0.05, "Ba": 0.03}, "lowest_empty_state_shares": {"Si": 0.0, "O": 0.47, "Hf": 0.37, "Ba": 0.16}, "threshold_shift_V": -0.808, "largest_force_left_eV_per_angstrom": 0.082, "dopants": {"Ba": {"effective_coordination_number": 5.34, "oxygen_bond_angstrom": 2.694, "share_of_its_oxygens_on_Si": 0.44, "share_of_its_oxygens_on_Hf": 0.63}}, "Si_O_Si_bridges": 42, "oxygens_on_one_Si": 12, "O_O_bonds": 0}, "structure_from_the_learned_potentials": {"cell_angstrom": [10.5, 10.5, 31.0], "elements": "Si Si Si Si O Si O O O O O O O O Si O Si O O O O Si Si O Si O Si Si O Si O Si O O Si O O Si Si O Si O O O Si O Si O O O O O O O O Si O O O Si O O O O O O Si O O O Si O O O O Hf Hf Hf O O Hf O Hf O Hf O O Hf O O Hf Hf O O Hf Hf O O Hf Hf O O O O Hf O O Hf O Hf O O Hf O O O O O O O Hf O O O O Hf Hf O O O O O Hf Hf O O O O O O O O Hf Hf Ba Ba O Ba O O Ba O Ba O O Ba Ba Ba O O O O Ba Ba O Ba Ba O", "tags": "101101010100101010011001100100000010100100011100110111110010110101011110122222222111122111122121111111221112212121212212111211212211122212122222111111111111111111111111", "positions_angstrom": [[9.54, 1.89, 13.816], [0.029, 0.477, 6.149], [4.38, 1.225, 10.968], [1.453, 1.108, 9.807], [0.359, 4.674, 5.51], [1.959, 5.04, 10.788], [9.82, 3.483, 7.532], [9.031, 1.722, 12.187], [0.684, 6.24, 7.72], [0.138, 0.806, 14.196], [0.181, 1.954, 5.498], [3.672, 9.9, 7.802], [10.175, 7.367, 10.137], [10.15, 7.222, 5.521], [4.497, 3.84, 9.457], [7.643, 7.976, 5.599], [10.358, 6.182, 9.117], [6.54, 6.491, 7.397], [8.519, 3.264, 5.229], [5.015, 10.492, 10.061], [2.682, 6.436, 10.905], [5.299, 6.483, 8.409], [2.772, 0.63, 7.2], [6.716, 6.25, 12.954], [9.405, 2.698, 10.92], [7.267, 3.893, 7.452], [9.726, 9.904, 8.67], [5.295, 6.798, 13.466], [4.418, 3.445, 7.901], [9.18, 8.419, 6.026], [9.658, 9.838, 5.35], [4.358, 3.107, 6.33], [4.987, 6.878, 5.318], [2.139, 1.494, 8.428], [9.19, 7.239, 14.364], [1.559, 10.446, 6.358], [2.212, 8.294, 12.768], [0.732, 6.16, 6.09], [6.57, 6.749, 5.809], [5.264, 8.004, 9.044], [3.713, 6.039, 5.981], [9.44, 8.628, 7.645], [3.912, 6.239, 7.585], [5.058, 2.568, 10.274], [4.25, 9.311, 9.238], [4.699, 7.617, 12.101], [8.556, 4.02, 8.407], [9.779, 0.637, 7.594], [4.73, 1.253, 12.517], [9.814, 6.018, 13.397], [2.232, 6.563, 5.588], [0.35, 2.139, 10.408], [5.375, 5.268, 9.513], [5.293, 7.953, 14.638], [8.408, 2.999, 9.677], [10.364, 4.625, 12.84], [7.074, 5.351, 5.159], [8.817, 5.601, 8.73], [1.427, 4.628, 12.321], [9.993, 3.36, 5.921], [0.688, 4.958, 9.833], [2.7, 1.104, 10.873], [3.708, 4.437, 5.633], [0.717, 10.176, 9.492], [3.584, 1.677, 6.242], [4.342, 5.555, 13.985], [7.146, 3.866, 5.827], [3.07, 4.024, 10.216], [3.114, 8.812, 10.27], [8.702, 9.849, 9.88], [3.16, 7.825, 11.586], [5.812, 2.971, 5.597], [0.989, 2.71, 21.631], [0.735, 6.692, 25.789], [7.739, 6.692, 25.781], [4.238, 0.073, 24.311], [5.987, 2.738, 25.412], [7.738, 0.075, 24.313], [5.988, 4.208, 24.019], [9.49, 6.737, 23.826], [9.487, 2.737, 25.418], [1.297, 8.028, 20.622], [5.875, 3.778, 21.682], [9.502, 4.424, 19.988], [0.731, 4.179, 18.339], [5.989, 6.736, 23.826], [9.488, 4.209, 24.027], [7.872, 4.288, 18.576], [0.765, 10.345, 22.179], [4.292, 5.121, 22.157], [2.286, 7.794, 18.748], [7.738, 5.323, 24.308], [7.734, 3.885, 25.839], [7.754, 4.656, 22.215], [0.738, 5.325, 24.314], [6.108, 1.74, 17.078], [4.009, 2.719, 21.243], [4.248, 10.17, 22.191], [4.678, 0.865, 20.566], [0.474, 1.069, 20.516], [0.666, 5.143, 22.208], [6.597, 3.793, 17.055], [2.484, 1.489, 23.829], [2.487, 9.461, 24.028], [7.844, 0.816, 20.032], [7.812, 6.262, 18.442], [4.822, 1.4, 18.581], [0.736, 0.075, 24.314], [5.99, 1.486, 23.828], [2.419, 9.353, 21.601], [2.484, 6.74, 23.83], [8.81, 8.524, 17.657], [4.238, 5.324, 24.31], [3.717, 6.946, 17.666], [4.239, 6.69, 25.784], [3.692, 8.486, 20.136], [9.487, 9.46, 24.022], [4.238, 3.883, 25.837], [9.489, 4.545, 17.291], [5.988, 9.458, 24.022], [9.442, 6.79, 17.172], [6.324, 10.007, 20.16], [6.235, 4.474, 19.906], [0.737, 1.443, 25.789], [6.401, 1.904, 21.123], [9.628, 3.719, 21.846], [2.488, 2.737, 25.414], [0.605, 2.162, 18.775], [7.736, 9.134, 25.839], [0.734, 9.135, 25.84], [9.103, 1.903, 21.196], [2.216, 4.639, 19.766], [2.472, 4.096, 21.616], [2.486, 7.988, 25.415], [4.238, 9.132, 25.838], [0.738, 3.886, 25.842], [9.552, 10.322, 19.756], [7.738, 1.443, 25.788], [4.656, 2.086, 15.786], [4.237, 1.441, 25.783], [2.488, 4.21, 24.025], [9.487, 1.488, 23.832], [5.988, 7.986, 25.412], [9.487, 7.987, 25.412], [4.238, 4.556, 18.038], [7.231, 4.347, 14.591], [0.669, 6.456, 18.259], [0.091, 9.526, 12.051], [1.863, 9.189, 17.49], [8.674, 8.436, 13.435], [9.638, 7.171, 20.858], [10.42, 7.578, 15.4], [6.211, 8.132, 17.198], [9.411, 4.184, 11.615], [10.219, 3.432, 13.935], [9.538, 0.134, 16.782], [6.43, 10.293, 13.854], [5.635, 7.764, 21.396], [8.159, 6.589, 15.467], [2.011, 3.799, 16.938], [2.49, 0.419, 20.259], [7.806, 1.966, 18.45], [7.678, 7.489, 10.805], [2.56, 7.44, 15.239], [8.194, 1.839, 14.691], [3.279, 3.15, 13.948], [2.572, 1.127, 17.368], [6.763, 0.017, 16.436]]}, "structure_after_r2SCAN": {"cell_angstrom": [10.5, 10.5, 31.0], "elements": "Si Si Si Si O Si O O O O O O O O Si O Si O O O O Si Si O Si O Si Si O Si O Si O O Si O O Si Si O Si O O O Si O Si O O O O O O O O Si O O O Si O O O O O O Si O O O Si O O O O Hf Hf Hf O O Hf O Hf O Hf O O Hf O O Hf Hf O O Hf Hf O O Hf Hf O O O O Hf O O Hf O Hf O O Hf O O O O O O O Hf O O O O Hf Hf O O O O O Hf Hf O O O O O O O O Hf Hf Ba Ba O Ba O O Ba O Ba O O Ba Ba Ba O O O O Ba Ba O Ba Ba O", "tags": "101101010100101010011001100100000010100100011100110111110010110101011110122222222111122111122121111111221112212121212212111211212211122212122222111111111111111111111111", "positions_angstrom": [[9.484, 1.814, 13.788], [0.029, 0.477, 6.149], [4.378, 1.202, 10.931], [1.444, 1.082, 9.794], [0.359, 4.674, 5.51], [1.963, 4.989, 10.784], [9.82, 3.483, 7.532], [8.937, 1.688, 12.168], [0.684, 6.24, 7.72], [0.094, 0.72, 14.082], [0.181, 1.954, 5.498], [3.672, 9.9, 7.802], [10.208, 7.394, 10.095], [10.15, 7.222, 5.521], [4.511, 3.837, 9.45], [7.643, 7.976, 5.599], [10.366, 6.176, 9.115], [6.54, 6.491, 7.397], [8.519, 3.264, 5.229], [5.01, 10.473, 10.026], [2.64, 6.399, 10.965], [5.299, 6.483, 8.409], [2.772, 0.63, 7.2], [6.843, 6.265, 12.715], [9.363, 2.636, 10.899], [7.267, 3.893, 7.452], [9.726, 9.904, 8.67], [5.404, 6.721, 13.259], [4.418, 3.445, 7.901], [9.18, 8.419, 6.026], [9.658, 9.838, 5.35], [4.358, 3.107, 6.33], [4.987, 6.878, 5.318], [2.139, 1.494, 8.428], [9.279, 7.212, 14.159], [1.559, 10.446, 6.358], [2.357, 8.321, 12.768], [0.732, 6.16, 6.09], [6.57, 6.749, 5.809], [5.275, 8.012, 9.006], [3.713, 6.039, 5.981], [9.44, 8.628, 7.645], [3.912, 6.239, 7.585], [5.058, 2.558, 10.263], [4.245, 9.292, 9.216], [4.776, 7.568, 11.929], [8.556, 4.02, 8.407], [9.779, 0.637, 7.594], [4.743, 1.181, 12.464], [9.995, 5.973, 13.287], [2.232, 6.563, 5.588], [0.316, 2.076, 10.409], [5.382, 5.265, 9.506], [5.37, 7.815, 14.47], [8.385, 2.976, 9.653], [10.408, 4.517, 12.793], [7.074, 5.351, 5.159], [8.817, 5.601, 8.73], [1.469, 4.453, 12.283], [9.993, 3.36, 5.921], [0.676, 4.952, 9.844], [2.696, 1.076, 10.848], [3.708, 4.437, 5.633], [0.728, 10.148, 9.453], [3.584, 1.677, 6.242], [4.533, 5.402, 13.72], [7.146, 3.866, 5.827], [3.068, 4.016, 10.156], [3.098, 8.756, 10.21], [8.696, 9.904, 9.867], [3.209, 7.798, 11.541], [5.812, 2.971, 5.597], [1.466, 2.573, 21.264], [1.217, 6.522, 25.347], [8.221, 6.522, 25.34], [4.72, -0.097, 23.869], [6.47, 2.568, 24.97], [8.22, -0.095, 23.871], [6.47, 4.038, 23.577], [9.972, 6.566, 23.384], [9.969, 2.567, 24.976], [1.81, 7.768, 20.232], [6.344, 3.582, 21.297], [9.988, 4.316, 19.492], [1.173, 3.983, 17.869], [6.471, 6.566, 23.384], [9.971, 4.038, 23.586], [8.293, 4.019, 18.16], [1.244, 10.136, 21.733], [4.766, 4.95, 21.715], [2.751, 7.486, 18.386], [8.22, 5.153, 23.867], [8.216, 3.715, 25.397], [8.22, 4.525, 21.777], [1.22, 5.155, 23.872], [6.693, 1.461, 16.558], [4.483, 2.561, 20.746], [4.727, 9.966, 21.747], [5.19, 0.68, 20.138], [0.962, 0.971, 20.148], [1.179, 5.01, 21.768], [6.977, 3.553, 16.678], [2.967, 1.318, 23.387], [2.969, 9.291, 23.586], [8.332, 0.683, 19.672], [8.057, 5.948, 17.94], [5.408, 1.129, 18.163], [1.218, -0.095, 23.873], [6.472, 1.315, 23.387], [2.907, 9.178, 21.145], [2.966, 6.569, 23.389], [9.396, 8.121, 17.845], [4.72, 5.154, 23.868], [4.157, 6.583, 17.347], [4.722, 6.52, 25.342], [4.194, 8.338, 19.648], [9.969, 9.29, 23.581], [4.721, 3.713, 25.395], [9.903, 4.336, 16.866], [6.471, 9.287, 23.58], [9.76, 6.519, 16.875], [6.887, 9.796, 19.866], [6.713, 4.219, 19.517], [1.219, 1.272, 25.348], [6.873, 1.718, 20.74], [10.114, 3.696, 21.36], [2.97, 2.567, 24.973], [1.094, 1.961, 18.357], [8.218, 8.964, 25.397], [1.217, 8.965, 25.398], [9.589, 1.857, 20.736], [2.627, 4.46, 19.325], [2.935, 3.956, 21.185], [2.969, 7.817, 24.974], [4.72, 8.962, 25.396], [1.22, 3.715, 25.4], [10.035, 10.16, 19.474], [8.22, 1.272, 25.346], [5.105, 1.699, 15.407], [4.719, 1.271, 25.342], [2.97, 4.04, 23.584], [9.969, 1.318, 23.39], [6.47, 7.816, 24.97], [9.969, 7.816, 24.97], [4.701, 4.184, 17.76], [7.244, 4.284, 14.24], [1.17, 6.19, 17.659], [0.219, 9.482, 12.025], [2.33, 8.88, 17.112], [8.743, 8.364, 13.193], [9.976, 7.491, 20.408], [10.494, 7.656, 15.178], [6.469, 7.879, 17.0], [9.417, 4.122, 11.585], [10.162, 3.352, 13.894], [9.999, -0.319, 16.603], [6.456, 10.108, 13.64], [6.109, 7.566, 20.991], [8.296, 6.517, 15.255], [2.46, 3.576, 16.439], [2.967, 0.259, 19.827], [8.314, 1.731, 18.022], [7.704, 7.566, 10.661], [2.698, 7.074, 15.07], [8.15, 1.775, 14.683], [3.412, 3.017, 13.924], [3.095, 0.801, 17.065], [7.267, -0.375, 16.135]]}, "run_times": ["melt and quench of 2 cells with the learned potential PET-MAD, 64 runs (168 atoms): 2,013 to 5,289 s each on 4 vCPUs (AMD EPYC, Intel Xeon).", "r²SCAN relaxation, 127 runs (168 atoms): 137 to 1,746 s each on 16 vCPUs (AMD EPYC, Intel Xeon).", "HSE06 single point, 4 runs (168 atoms): 495 to 1,125 s each on 16 vCPUs (AMD EPYC, Intel Xeon).", "r²SCAN relaxation (168 atoms): 643 s on 16 vCPUs (AMD EPYC)."]}